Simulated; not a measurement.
{"formula": "RhAuZn4", "space_group": "Immm", "property": "electric field gradients and quadrupole couplings", "method": {"name": "r²SCAN", "program": "dft", "known_error": "These runs use's own PAW data, which differ from the ground state's."}, "notes": ["The gradients are for atoms at rest. Vzz is the tensor's principal value of largest size. A coupling is the size of eQVzz/h, for the isotope's tabulated quadrupole moment Q (Stone, IAEA, INDC(NDS)-0833, 2021).", "Spin–orbit coupling is left out, which can move the gradients at and beside Au. In our tests it moved some heavy elements' by next to nothing, and Bi's in Bi₂Se₃ by over half."], "caution": "Some of these results are doubtful; see the notes after them.", "values": {"sites": {"Rh": {"Vzz_1e21_V_per_m2": -2.06, "asymmetry": 0.83}, "Au": {"Vzz_1e21_V_per_m2": -27.7, "asymmetry": 0.25, "Vzz_axis": "along b (towards a neighbouring Rh)", "isotope": "197Au", "quadrupole_coupling_size_MHz": 366, "highest_NQR_line_MHz": 185}, "Zn": {"Vzz_1e21_V_per_m2": 4.28, "asymmetry": 0.09, "isotope": "67Zn", "quadrupole_coupling_size_MHz": 12.6, "highest_NQR_line_MHz": 3.78}}}, "structure": {"cell": {"a": 4.183, "b": 5.477, "c": 7.427}, "sites": [["Rh", "2a", 0, 0, 0], ["Au", "2d", 0.5, 0, 0.5], ["Zn", "8l", 0, 0.2575, 0.3347]], "relaxed_in": "r²SCAN", "starting_structure": "a calculated one from the Alexandria database"}, "ground_state": {"method": "r²SCAN", "program": "dft", "energy_above_hull_meV_per_atom": 73, "magnetic_order": "none"}, "notes_on_the_results": {"notes": ["By Löwdin's projections in the DFT code, Au's d orbitals hold 9.75 electrons, and dxy + dx²−y² − (dxz + dyz)/2 − dz² is +0.04, with z along the axis of Vzz. These counts move charge from anions to cations, so they compare only between sites with like neighbours, and to about 0.03 electron. A positive imbalance makes Vzz more positive, but uneven p orbitals, which aren't counted, often outweigh it.", "The gradient at Au is less sure than the known error says. Those of linear gold(I) were 11 to 38% too small, and those of square-planar gold(III) up to 1.9 mm/s off, most of all where the measured one is near zero.", "At Rh and Zn, a coarser mesh of k-points may change the gradient by up to a quarter, or by 0.04 × 10²¹ V/m² where it is small.", "Where the asymmetry is near 1, Vzz's sign and axis say little."]}, "run_times": {"this_property": ["r²SCAN single point with electric field gradients (6 atoms, 4,800 k-points): 71 s on 4 vCPUs (Intel Xeon).", "r²SCAN single point with electric field gradients on a coarser k-mesh as a check (6 atoms, 2,304 k-points): 17 s on 4 vCPUs (Intel Xeon).", "r²SCAN single point (6 atoms, 1,152 k-points): 30 s on 4 vCPUs (AMD EPYC).", "Together these used 7.9 vCPU-minutes."]}}